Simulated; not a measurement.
{"formula": "Yb2S3", "space_group": "R-3c", "property": "altermagnetism and spin splitting", "method": {"name": "r²SCAN", "program": "dft", "known_error": "Its classing of a given order agreed with a second analysis for all 137 antiferromagnets in our tests, so it is as sure as the calculated order and structure."}, "notes": ["These values belong to the calculated collinear order, which may well not be the real one, and another order would have others.", "The values leave out spin–orbit coupling.", "The remaining notes are on the crystal's structure and ground state.", "A real form can lie above another if it is made at high pressure or temperature. DFT can also misrank two forms, as r²SCAN puts rutile above anatase, and hcp Co above bcc.", "r²SCAN binds trivalent Yb too weakly, by about 0.6 eV for each Yb atom beyond its usual error, and divalent YbCl₂ by 0.4, in our tests against measurement. It also puts Yb's filled 4f levels too high, which narrows the gap of a compound of divalent Yb or closes it.", "r²SCAN can give a metal moments that are too large, or that the real one lacks, and can choose the wrong order."], "caution": "The crystal's structure or ground state is in some doubt; see the notes after the results.", "structure": {"cell": {"a": 6.807, "c": 18.219}, "sites": [["Yb", "12c", 0, 0, 0.151], ["S", "18e", 0.3028, 0, 0.25]], "relaxed_in": "r²SCAN", "starting_structure": "a measured one from the Crystallography Open Database"}, "values": {"is_altermagnet": false, "largest_spin_moment_within_a_sphere_μB": 0.73, "best_other_order_less_best_altermagnet_meV_per_magnetic_atom": -83}, "ground_state": {"method": "r²SCAN", "program": "dft", "energy_above_hull_meV_per_atom": 96, "magnetic_order": "antiferromagnetic"}, "notes_on_the_results": {"notes": ["In the calculated order, spins are parallel out to 3.61 Å, and opposed in all of the Yb–Yb pairs at 3.97 Å and in none at 4.64 Å. The real crystal's pattern can be another.", "It isn't an altermagnet, since an inversion takes one spin's atoms to the other's, which makes the two spins' bands the same at every k-point. Of the orders that were searched, the best altermagnet lies 83 meV per Yb higher. That compares the best order of each sort on the structure and k-points of the search's rougher runs, and so leaves out what each gains by relaxing.", "The remaining notes are on the crystal's structure and ground state.", "Another structure of this formula, one from the Materials Project in space group Pnma, lies 18 meV per atom below the crystal.", "A distortion to a lower symmetry strains the crystal by up to 1.1% and shifts atoms by up to 0.05 Å, which is averaged out in the structure that is given.", "With an open 4f shell on Yb, the crystal may really have a gap: in our tests r²SCAN left none in NaYbS₂, to which HSE06 gave 2.2 eV.", "Spin–orbit coupling takes the ground state's density of states at the Fermi level from 0.38 to 0.47 per eV per atom."]}}